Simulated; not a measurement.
{"formula": "Sr3ZnNb2O9", "space_group": "P-3m1", "property": "surface energy and band edges", "of": {"face": "(1 0 -1 1)", "termination": "half a plane of ZnO2, with SrO at 0.67 Å beneath it as cut"}, "method": {"name": "r²SCAN on a slab, with HSE06 for the band edges that are marked so", "program": "dft", "known_error": "In our tests on ten faces, ionisation energies were on average 0.4 eV off in HSE06 and 0.8 in r²SCAN, and up to 1.1 and 1.7 too low (MgO), and seven faces' affinities 0.3 and 0.4 eV off on average, and up to 0.9 and 1.2; the surface energy is untested."}, "notes": ["The band edges are the crystal's own, and leave out the face's states in the gap.", "The cut leaves half of one plane on each side, and a face that ends in a whole plane can have very different values.", "The cut breaks 24.8 Sr–O (2.82 to 2.85 Å), 6.2 Zn–O (2.06 Å) and 4.1 Nb–O (2.06 Å) bonds per nm², for the two new faces together.", "The slab is bare and stoichiometric. A learned potential (PET-OMat) chose its cut and starting positions, from which r²SCAN relaxed it, with its middle held. A reconstruction may have been missed.", "The remaining notes are on the crystal's structure and ground state.", "In a wide-gap oxide of Ti, V, Nb, Ta, Mo or W, the gap in r²SCAN is typically 0 to 15% below the measured edge of absorption, by our tests."], "caution": "Some of these results are doubtful; see the notes after them.", "values": {"surface_energy_J_per_m2": null, "ionisation_energy_eV": 5.9, "electron_affinity_eV": 2.64, "ionisation_energy_hse06_eV": 6.69, "electron_affinity_hse06_eV": 2.34, "gap_at_face_eV": 2.87, "filled_surface_states_above_valence_top_eV": 0.27, "empty_surface_states_below_conduction_bottom_eV": 0.13, "tensile_surface_stress_averaged_over_directions_N_per_m": 0.2, "outer_atoms_move_out_from_slab_middle_A": {"O": {"least": -0.51, "greatest": -0.33}, "Zn": -0.55}}, "structure": {"cell": {"a": 5.671, "c": 6.971}, "sites": [["Sr", "1a", 0, 0, 0], ["Sr", "2d", "1/3", "2/3", 0.3349], ["Zn", "1b", 0, 0, 0.5], ["Nb", "2d", "1/3", "2/3", 0.8208], ["O", "3e", 0.5, 0, 0], ["O", "6i", 0.1697, 0.8303, 0.6733]], "relaxed_in": "r²SCAN", "starting_structure": "a calculated one from the Materials Project", "slab": {"atoms": 150, "thickness_A": 20.1, "surface_cell": {"a": 5.67, "b": 17.05, "gamma": 90.0}}}, "ground_state": {"method": "r²SCAN", "program": "dft", "energy_above_hull_meV_per_atom": 0, "magnetic_order": "none"}, "notes_on_the_results": {"notes": ["Relaxed in a learned potential, the crystal would itself distort in this face's cell. That may have lowered the surface energy by up to 0.18 J/m², so it isn't given as a value. The slab's free planes may have distorted too, so its other values are less sure.", "Relaxing moves O atoms by up to 1.3 Å, so the values are of a face that has rearranged, and may no longer end as it was cut.", "Another cut of this face, which the learned potential puts about as low or lower, wasn't calculated to the end or failed a check."]}, "run_times": {"this_property": ["The learned potential PET-OMat, first guess at the structure, which DFT may not use (15 atoms): 10 s on 4 vCPUs (Intel Xeon).", "The learned potential PET-OMat, screening and relaxations of candidate slabs, 4 runs (at most 128 atoms): from 2.1 min (1 face) to 14 min (13 faces) on 16 vCPUs, summing to 24 min.", "r²SCAN single point, 19 runs (cell with vacuum): from 20 s (60 atoms, 4 k-points) to 3.5 min (150 atoms, 8 k-points) on 16 vCPUs, summing to 23 min.", "r²SCAN single point, 3 runs: from 37 s (15 atoms, 90 k-points) to 52 s (30 atoms, 36 k-points) on 4 vCPUs (Intel Xeon), summing to 2.2 min.", "r²SCAN relaxation in a fixed cell, 10 runs (cell with vacuum): from 41 s (45 atoms, 9 k-points, 6 steps) to 4.9 min (150 atoms, 3 k-points, 12 steps) on 16 vCPUs, summing to 18 min.", "r²SCAN single point with band energies, 5 runs (cell with vacuum): from 3.4 min (75 atoms, 16 k-points, bands at 26 k-points) to 15 min (150 atoms, 6 k-points, bands at 17 k-points) on 16 vCPUs, summing to 30 min.", "r²SCAN single point with band energies (15 atoms, 36 k-points, bands at 1 k-point): 8 s on 4 vCPUs (Intel Xeon).", "HSE06 single point with band energies (15 atoms, 36 k-points, bands at 4 k-points): 25 s on 16 vCPUs (Intel Xeon).", "HSE06 single point, 5 runs (cell with vacuum): from 1.9 min (45 atoms, 9 k-points) to 5.9 min (90 atoms, 4 k-points) on 16 vCPUs (Intel Xeon), summing to 19 min.", "r²SCAN single point (15 atoms, 96 k-points): 22 s on 4 vCPUs (Intel Xeon Platinum 8259CL).", "Together these used 31 vCPU-hours.", "These runs were for 5 cuts of its faces together."]}}